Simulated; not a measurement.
{"formula": "Zn2MnSbO6", "space_group": "P2_1/m", "property": "electric field gradients and quadrupole couplings", "method": {"name": "r²SCAN+U (U = 1.7 eV on Mn)", "program": "dft", "known_error": "In our tests on 74 crystals, none a known magnet or with a U, 83 quadrupole couplings lay typically 10% from the measured ones, but small ones can be far off, and in four salts with nearly degenerate d orbitals Fe's Mössbauer splittings were mostly 1.6 to 3 times too large."}, "notes": ["The gradients are for atoms at rest. Vzz is the tensor's principal value of largest size. A coupling is the size of eQVzz/h, for the isotope's tabulated quadrupole moment Q (Stone, IAEA, INDC(NDS)-0833, 2021). A site's number counts its element's sites in the structure's order.", "Spin–orbit coupling is left out, which can move the gradients at and beside Sb. In our tests it moved some heavy elements' by next to nothing, and Bi's in Bi₂Se₃ by over half.", "The gradients are those of the magnetic state, whose order, uneven filling of the orbitals or slight distortion can give a site a gradient or an asymmetry that the structure's symmetry forbids. Where it makes a site's atoms differ, the largest is given. An NQR line leaves out the hyperfine field of that order, which would split it.", "The remaining notes are on the crystal's structure and ground state.", "In our tests on oxides, the gap in r²SCAN with a U missed measured ones by 0.5 eV on average, and was about as often too wide as too narrow.", "r²SCAN+U can choose the wrong magnetic order, or give one to a crystal that really has none."], "caution": "Some of these results are doubtful; see the notes after them.", "values": {"sites": {"Zn1": {"Vzz_1e21_V_per_m2": -4.91, "asymmetry": 0.63, "isotope": "67Zn", "quadrupole_coupling_size_MHz": 14.5, "highest_NQR_line_MHz": 4.07}, "Zn2": {"Vzz_1e21_V_per_m2": -5.77, "asymmetry": 0.51, "isotope": "67Zn", "quadrupole_coupling_size_MHz": 17.0, "highest_NQR_line_MHz": 4.88}, "Mn": {"Vzz_1e21_V_per_m2": -3.06, "asymmetry": 0.43, "isotope": "55Mn", "quadrupole_coupling_size_MHz": 24.4, "highest_NQR_line_MHz": 7.09}, "Sb": {"Vzz_1e21_V_per_m2": 17.3, "asymmetry": 0.77, "Vzz_axis": "towards a neighbouring O", "isotope": "121Sb", "quadrupole_coupling_size_MHz": 228, "highest_NQR_line_MHz": 62.5}, "O1": {"Vzz_1e21_V_per_m2": 5.8, "asymmetry": 0.14, "isotope": "17O", "quadrupole_coupling_size_MHz": 3.59, "highest_NQR_line_MHz": 1.07}, "O2": {"Vzz_1e21_V_per_m2": -5.15, "asymmetry": 0.76, "isotope": "17O", "quadrupole_coupling_size_MHz": 3.19, "highest_NQR_line_MHz": 0.877}, "O3": {"Vzz_1e21_V_per_m2": 9.09, "asymmetry": 0.56, "isotope": "17O", "quadrupole_coupling_size_MHz": 5.63, "highest_NQR_line_MHz": 1.6}, "O4": {"Vzz_1e21_V_per_m2": -8.69, "asymmetry": 0.89, "isotope": "17O", "quadrupole_coupling_size_MHz": 5.38, "highest_NQR_line_MHz": 1.45}}}, "structure": {"cell": {"a": 5.25, "b": 7.557, "c": 5.279, "beta": 93.97}, "sites": [["Zn", "2e", 0.0156, 0.25, 0.5403], ["Zn", "2e", 0.5545, 0.25, 0.0217], ["Mn", "2a", 0, 0, 0], ["Sb", "2d", 0.5, 0, 0.5], ["O", "2e", 0.4123, 0.25, 0.6286], ["O", "2e", 0.9196, 0.25, 0.8988], ["O", "4f", 0.1931, 0.5714, 0.6547], ["O", "4f", 0.3219, 0.0634, 0.169]], "relaxed_in": "r²SCAN+U (U = 1.7 eV on Mn)", "starting_structure": "a calculated one from the Alexandria database"}, "ground_state": {"method": "r²SCAN+U", "program": "dft", "energy_above_hull_meV_per_atom": 85, "magnetic_order": "antiferromagnetic"}, "notes_on_the_results": {"notes": ["By Löwdin's projections, Sb's p orbital along the axis of Vzz holds 0.61 electrons, and the two across it 0.61 each on average. These counts move charge from anions to cations, so they compare only between sites with like neighbours, and to about 0.03 electron. In our tests an imbalance of under 0.2 electron followed the gradient poorly.", "Where the asymmetry is near 1, Vzz's sign and axis say little.", "The remaining notes are on the crystal's structure and ground state.", "The electrons with a U may settle in several states, and this is the lowest that a search found in this cell."]}, "run_times": {"this_property": ["r²SCAN+U single point with electric field gradients (40 atoms, 96 k-points, spin-polarised): 48 s on 16 vCPUs (AMD EPYC).", "r²SCAN+U single point (40 atoms, 96 k-points, spin-polarised): 52 s on 16 vCPUs (AMD EPYC).", "Together these used 27 vCPU-minutes."]}}